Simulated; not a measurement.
{"formula": "Sc3Sn7", "space_group": "Cmmm", "property": "electric field gradients and quadrupole couplings", "method": {"name": "r²SCAN", "program": "dft", "known_error": "In our tests on 74 crystals, 83 quadrupole couplings of various elements lay typically 10% from the measured ones, and within 25% four times in five, though small ones can be far off."}, "notes": ["The gradients are for atoms at rest. Vzz is the tensor's principal value of largest size. A coupling is the size of eQVzz/h, for the isotope's tabulated quadrupole moment Q (Stone, IAEA, INDC(NDS)-0833, 2021). A site's number counts its element's sites in the structure's order.", "Spin–orbit coupling is left out, which can move the gradients at and beside Sn. In our tests it moved some heavy elements' by next to nothing, and Bi's in Bi₂Se₃ by over half.", "The remaining notes are on the crystal's structure and ground state.", "r²SCAN puts grey tin, the reference for Sn, about 0.1 eV per atom too far below white tin, the metal (against the real difference in Mehl et al., arXiv:2010.07168). So a metal's formation energy can be about 0.1 eV too high for each Sn atom, as our fit to measured intermetallics also finds, with a wide scatter. That changes its energy above the hull only where elemental Sn is a competing phase."], "caution": "Some of these results are doubtful; see the notes after them.", "structure": {"cell": {"a": 4.297, "b": 25.705, "c": 4.299}, "sites": [["Sc", "2a", 0, 0, 0], ["Sc", "4j", 0, 0.3106, 0.5], ["Sn", "2c", 0.5, 0, 0.5], ["Sn", "4i", 0, 0.211, 0], ["Sn", "4i", 0, 0.4019, 0], ["Sn", "4j", 0, 0.098, 0.5]], "relaxed_in": "r²SCAN", "starting_structure": "a calculated one, made by putting other elements into a structure from the Materials Project or the Crystallography Open Database and relaxing it with the learned potential PET-OMat"}, "values": {"sites": {"Sc1": {"Vzz_1e21_V_per_m2": -0.11, "asymmetry": 0.19, "Vzz_axis": "along b", "isotope": "45Sc", "quadrupole_coupling_size_MHz": 0.587, "highest_NQR_line_MHz": 0.125}, "Sc2": {"Vzz_1e21_V_per_m2": -0.15, "asymmetry": 0.21, "Vzz_axis": "along a", "isotope": "45Sc", "quadrupole_coupling_size_MHz": 0.78, "highest_NQR_line_MHz": 0.166}, "Sn1": {"Vzz_1e21_V_per_m2": 25.6, "asymmetry": 0.03}, "Sn2": {"Vzz_1e21_V_per_m2": 16.8, "asymmetry": 0.71}, "Sn3": {"Vzz_1e21_V_per_m2": -5.16, "asymmetry": 0.31}, "Sn4": {"Vzz_1e21_V_per_m2": -4.82, "asymmetry": 0.71}}}, "ground_state": {"method": "r²SCAN", "program": "dft", "energy_above_hull_meV_per_atom": 44, "magnetic_order": "none"}, "notes_on_the_results": {"notes": ["At Sc2, a coarser mesh of k-points changes the gradient by 8%.", "At Sn1, Sn2, Sn3 and Sn4, a coarser mesh of k-points may change the gradient by up to a quarter, or by 0.04 × 10²¹ V/m² where it is small."]}, "run_times": {"this_property": ["r²SCAN single point with electric field gradients, 2 runs (10 atoms): 14 s (810 k-points) and 21 s (1,760 k-points) on 16 vCPUs (AMD EPYC)."]}}